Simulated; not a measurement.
{"formula": "Ba2OS", "space_group": "Pmn2_1", "property": "dielectric response", "method": {"name": "r²SCAN perturbation theory for the field, and r²SCAN+rVV10 finite displacements for the vibrations, at 0 K", "program": "dft", "known_error": "In our tests against measurements, in r²SCAN, electronic permittivities of main-group and closed-shell compounds were typically 4% too high (65 crystals), and static ones under 20 were 4% off (85, mostly measured at room temperature)."}, "notes": ["The indices and the reflectance, at normal incidence, hold well below the gap and above the vibrations, and the polarisability is by Clausius and Mossotti's relation. A single permittivity is a mean over directions, and the single index and the reflectance follow from the mean electronic permittivity. The principal indices are listed lowest first, and the birefringence is their spread.", "Tensors have x along a and y in the plane of a and b, and a Born tensor is that of the atom at its site's listed position, with a row for each direction of the field. An element's sites are numbered in the structure's order.", "The listed frequencies are harmonic, at Γ and transverse, with each degenerate set given once. Stability away from Γ wasn't calculated.", "The static permittivity is for a cell that keeps its shape, so it leaves out any part from a piezoelectric strain.", "The remaining notes are on the crystal's structure and ground state.", "The gap in r²SCAN+rVV10 is typically 20 to 30% too narrow, by our tests."], "structure": {"cell": {"a": 4.083, "b": 8.37, "c": 6.304}, "sites": [["Ba", "2a", 0, 0.0867, 0], ["Ba", "2a", 0, 0.6505, 0.0547], ["O", "2a", 0, 0.1193, 0.5964], ["S", "2a", 0, 0.6364, 0.5616]], "relaxed_in": "r²SCAN+rVV10", "starting_structure": "a calculated one from the Open Quantum Materials Database"}, "values": {"static_permittivity": 17.0, "electronic_permittivity": 4.27, "ionic_permittivity": 12.8, "refractive_index": 2.07, "principal_refractive_indices": [2.059, 2.069, 2.072], "birefringence": 0.013, "reflectance_below_the_gap": 0.121, "electronic_polarisability_Å3_per_formula_unit": 13.4, "static_permittivity_tensor": [[21.0, 0, 0], [0, 17.1, 0], [0, 0, 12.9]], "electronic_permittivity_tensor": [[4.24, 0, 0], [0, 4.29, 0], [0, 0, 4.28]], "born_charges_e": [{"site": "Ba1", "mean": 2.59, "tensor": [[2.64, 0, 0], [0, 2.69, -0.17], [0, -0.15, 2.44]]}, {"site": "Ba2", "mean": 2.61, "tensor": [[2.58, 0, 0], [0, 2.64, 0.1], [0, 0.1, 2.6]]}, {"site": "O", "mean": -2.72, "tensor": [[-2.81, 0, 0], [0, -2.79, -0.09], [0, -0.1, -2.56]]}, {"site": "S", "mean": -2.47, "tensor": [[-2.41, 0, 0], [0, -2.54, 0.06], [0, 0.07, -2.48]]}], "infrared_active_frequencies_cm-1": [52, 58, 80, 89, 117, 127, 136, 153, 169, 170, 183, 193, 195, 222, 257, 298, 300], "permittivity_that_each_adds": [0.13, 1.26, 0.01, 0.08, 0.71, 0.02, 0.29, 3.48, 1.0, 2.79, 0.41, 0.31, 0.86, 1.19, 0.05, 0.03, 0.12], "other_optical_frequencies_cm-1": [51, 75, 155, 185], "highest_polar_longitudinal_frequency_cm-1": 356}, "ground_state": {"method": "r²SCAN+rVV10", "program": "dft", "energy_above_hull_meV_per_atom": 78, "magnetic_order": "none"}, "notes_on_the_results": {"notes": ["Of the 12.8 that the ions add to the mean permittivity, 3.48 comes from the vibration at 153 cm⁻¹ (kinetic energy 70% S, 17% Ba and 13% O), 2.79 from that at 170 cm⁻¹ (61% S, 21% Ba and 18% O) and 1.26 from that at 58 cm⁻¹ (97% Ba). The lowest vibration that adds 0.1 or more is at 52 cm⁻¹ (88% Ba and 10% S), and adds 0.13. The polar vibrations' mean frequency, weighted by what each adds and taken over inverse squares, is 122 cm⁻¹.", "The lowest optical vibration's kinetic energy is 96% Ba, and the highest one's 75% O and 24% S."]}, "run_times": {"this_property": ["r²SCAN+rVV10 finite-difference Γ-point phonons with their ground state (8 atoms, 80 k-points): 44 s on 16 vCPUs (Intel Xeon).", "r²SCAN DFPT permittivity and Born charges with their ground state (8 atoms, 80 k-points, further k-points of its own for the field's response): 18 s on 16 vCPUs (Intel Xeon).", "Together these used 17 vCPU-minutes."]}}